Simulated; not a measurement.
{"formula": "La2Ir4ZnGa3", "space_group": "P-4m2", "property": "Mössbauer parameters", "of": {"nucleus": "193Ir"}, "method": {"name": "r²SCAN", "program": "dft", "known_error": "These runs use's own PAW data, which differ from the ground state's."}, "notes": ["Spin–orbit coupling is left out, which can move the gradients at and beside Ir. In our tests it moved some heavy elements' by next to nothing, and Bi's in Bi₂Se₃ by over half."], "values": {"sites": {"Ir1": {"isomer_shift_mm_per_s": -0.01, "quadrupole_splitting_mm_per_s": 4.76, "Vzz_1e21_V_per_m2": 30.9, "asymmetry": 0, "Vzz_axis": "along c"}, "Ir2": {"isomer_shift_mm_per_s": -0.01, "quadrupole_splitting_mm_per_s": 4.75, "Vzz_1e21_V_per_m2": 30.8, "asymmetry": 0, "Vzz_axis": "along c"}, "Ir3": {"isomer_shift_mm_per_s": 1.11, "quadrupole_splitting_mm_per_s": -2.61, "Vzz_1e21_V_per_m2": -16.8, "asymmetry": 0.15, "Vzz_axis": "along c (towards a neighbouring Ga)"}}, "mean_isomer_shift_mm_per_s": 0.55}, "structure": {"cell": {"a": 4.292, "c": 10.227}, "sites": [["La", "2g", 0, 0.5, 0.2415], ["Ir", "1a", 0, 0, 0], ["Ir", "1b", 0.5, 0.5, 0], ["Ir", "2g", 0, 0.5, 0.6322], ["Zn", "1c", 0.5, 0.5, 0.5], ["Ga", "1d", 0, 0, 0.5], ["Ga", "2g", 0, 0.5, 0.8765]], "relaxed_in": "r²SCAN", "starting_structure": "a calculated one from the Alexandria database"}, "ground_state": {"method": "r²SCAN", "program": "dft", "energy_above_hull_meV_per_atom": 3, "magnetic_order": "none"}, "notes_on_the_results": {"notes": ["The parameters are for atoms at rest. Velocities are for the γ ray of 73 keV. The splitting has the sign of eQVzz, for the ground level's tabulated quadrupole moment Q of +751 mb (Stone, IAEA, INDC(NDS)-0833, 2021). A site's number counts its element's sites in the structure's order.", "By Löwdin's projections in the DFT code, Ir1's d orbitals hold 8.10 electrons, and dxy + dx²−y² − (dxz + dyz)/2 − dz² is −0.16, with z along the axis of Vzz; Ir2's d orbitals hold 8.10 electrons, and dxy + dx²−y² − (dxz + dyz)/2 − dz² is −0.17, with z along the axis of Vzz; Ir3's d orbitals hold 8.30 electrons, and dxy + dx²−y² − (dxz + dyz)/2 − dz² is +0.03, with z along the axis of Vzz. These counts move charge from anions to cations, so they compare only between sites with like neighbours, and to about 0.03 electron. A positive imbalance makes Vzz more positive, but uneven p orbitals, which aren't counted, often outweigh it.", "The isomer shift is against Ir metal, from the density at the nucleus by a straight line that is fitted to the measured shifts of 7 sites. So few sites make the known error itself unsure, and five of them are complex ions, which we calculated in salts of our own choice."]}, "run_times": {"this_property": ["r²SCAN single point with electric field gradients (10 atoms, 2,250 k-points): 3.7 min on 4 vCPUs (Intel Xeon).", "r²SCAN single point with electric field gradients on a coarser k-mesh as a check (10 atoms, 968 k-points): 94 s on 4 vCPUs (Intel Xeon).", "r²SCAN single point (10 atoms, 486 k-points): 46 s on 4 vCPUs (AMD EPYC).", "Together these used 24 vCPU-minutes."]}}